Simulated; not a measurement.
{"formula": "AlTeBr", "space_group": "P2_1/c", "property": "effective masses", "method": {"name": "r²SCAN+rVV10 without spin–orbit coupling or phonons, as the bare bands' conductivity masses, averaged over each edge's carriers at 300 K", "program": "The DFT code and BoltzTraP2 26.3.1", "known_error": "In our tests against HSE06 with spin–orbit coupling, r²SCAN's mean masses were 8% off for the electrons of 12 semiconductors and 13% off for the holes of nine, which were mostly too light."}, "notes": ["The layers lie in the bc plane.", "A carrier's mass is the harmonic mean over directions.", "The distance to the next band is the least at one k-point, among the states within 0.1 eV of the edge.", "Spin–orbit coupling on its heavy atoms can change the masses markedly.", "Coordinates of k are in the reciprocal axes of the conventional cell.", "The remaining notes are on the crystal's structure and ground state.", "The gap in r²SCAN+rVV10 is typically 20 to 30% too narrow, by our tests.", "With spin–orbit coupling a gap in r²SCAN+rVV10 is usually too narrow, so it needn't be nearer the real one than the gap without."], "caution": "Some of these results are doubtful; see the notes after them.", "values": {"electron_mass_mₑ": 1.1, "electron_masses_by_direction_mₑ": {"along b": 0.74, "at 9° from the normal to the ab plane": 0.98, "at 9° from a": 2.5}, "electron_mass_within_layers_mₑ": 0.93, "electron_density_of_states_mass_mₑ": 2.8, "effective_density_of_conduction_states_at_300_K_per_cm3": 1.2e+20, "conduction_bottom_at": "near k = (0.28, 0.37, −0.34)", "distance_to_the_next_conduction_band_eV": 0.0, "hole_mass_mₑ": 1.2, "hole_masses_by_direction_mₑ": {"at 6° from [10−1]": 0.6, "at 4° from [101]": 1.7, "along b": 3.1}, "hole_mass_within_layers_mₑ": 1.3, "hole_density_of_states_mass_mₑ": 1.3, "effective_density_of_valence_states_at_300_K_per_cm3": 3.7e+19, "valence_top_at": "Γ", "distance_to_the_next_valence_band_eV": 0.03}, "structure": {"cell": {"a": 7.62, "b": 7.205, "c": 7.91, "beta": 116.94}, "sites": [["Al", "4e", 0.0559, 0.1968, 0.4115], ["Te", "4e", 0.1741, 0.6513, 0.9192], ["Br", "4e", 0.3345, 0.1375, 0.093]], "relaxed_in": "r²SCAN+rVV10", "starting_structure": "a calculated one, made by putting other elements into a structure from the Materials Project or the Crystallography Open Database and relaxing it with the learned potential PET-OMat"}, "ground_state": {"method": "r²SCAN+rVV10", "program": "dft", "energy_above_hull_meV_per_atom": 9, "magnetic_order": "none"}, "notes_on_the_results": {"notes": ["HSE06 puts the conduction bottom at Γ, so the electrons' masses may differ from these.", "The remaining notes are on the crystal's structure and ground state.", "The crystal lies 9 meV per atom above another structure of this formula, one from Alexandria in space group Pnnm."]}, "run_times": {"this_property": ["r²SCAN+rVV10 single point with band energies, 6 runs (12 atoms, 36 k-points): from 6 s (bands at 48 k-points) to 26 s (bands at 320 k-points) on 16 vCPUs, summing to 80 s.", "r²SCAN+rVV10 single point with band energies (12 atoms, 36 k-points, bands at 1 k-point): 6 s on 4 vCPUs (AMD EPYC).", "BoltzTraP2, band interpolation and Boltzmann transport (12 atoms, 6 bands, 820 irreducible k-points): 23 s on 4 vCPUs (Intel Xeon).", "Together these used 23 vCPU-minutes."]}}